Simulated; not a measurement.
{"film": "amorphous In–Zn oxide (In:Zn = 1:3)", "defect": "one added H", "method": "Plane-wave PAW DFT in VASP 6.6.1, with the potentials In_d, Ga_d_GW, Zn, O and H, at 450 eV, in a periodic amorphous cell of about 72 metal atoms, made self-consistent at the one k-point (¼, ¼, ¼). Each run begins with a rough one in PBEsol, which in a charged cell gives a BRMIX warning, as it starts from neutral atoms. Every run is a single point at a structure that r²SCAN relaxed in our DFT code, in a cell that a learned potential had quenched. A defect's structure is a minimum from a search about one site. It needn't be the lowest there, nor its charge the stable one. The cell has one defect for about 100 O, and a uniform background cancels any charge. Its O are matched to the perfect film's by the least movement, which also names any vacant site, and a distance from the defect is from the nearest of that site and its H. The O K edge is the absorption of X-rays by one O's 1s electron, in the dipole approximation, as the mean of three polarisations. The cell is made self-consistent, without spin, with a whole 1s electron or half of one taken from that O and from the cell, in the meta-GGA r²SCAN or LAK. With that density held, the empty levels are found at four special k-points. A line's energy is its level, plus the cost in total energy of the whole hole in the same functional, plus one constant for each method, which puts crystalline ZnO's highest peak at 537.6 eV, the median of seven published spectra, which span 1.1 eV. Lines are Gaussians, 1 eV wide at half height, and there are no vibrations or excitations of a second electron. Everything is for 528 to 548 eV. The edge is where the cross-section first reaches 0.25 Mb, the mean energy is weighted by it, and a peak is a maximum that stands out by 3% of the highest. An initial-state shift is the depth of r²SCAN's 1s level with no hole, less the mean in the perfect cell. For that, the levels of the half of the atoms that lie furthest from the defect are aligned with the perfect cell's. The O is the hydroxyl's, or at a vacancy the one within 4 Å whose level the vacancy changes most, up or down. It's compared with the O at the same site of the perfect film. A film's spectrum would be the mean over all its O. The initial-state shifts aren't corrected for the charged defect's periodic images or background. In, Ga and Zn count as bonded to O within 2.65, 2.35 and 2.5 Å, and to H within 2.45, 2.2 and 2.25, and H to O within 1.3.", "film's_making": "The film is modelled by 7 cubic, periodic and stoichiometric cells of 153 atoms, with no surface and no hydrogen of their own. A learned potential cooled each from a melt, at 30 K/ps from 1,900 to 700 K, at no pressure. Most compositions were cooled more slowly, but those like this one then tend to crystallise. 3 more of this film's cells were dropped for beginning to crystallise. r²SCAN relaxed the cells to zero pressure, though a cube keeps a shear stress of about 1 GPa, and aged them: it put a vacancy (neutral, and +2) or a proton at each O, or a hydride beside each metal atom, relaxed, undid that and relaxed again, and kept any form that was over 0.04 eV lower with no O–O or metal–metal bond. A wider search can still find lower ones. A sputtered or ALD film isn't made so, and its structure may differ.", "known_errors": "At three sites in r²SCAN with a whole hole, a 3×3×3 mesh in place of the four k-points changed the cross-section by 1% on average, and moved the edge and peaks by at most 0.1 eV, though a faint peak can come or go. No larger cell was tried, and no second code has repeated a spectrum.", "lab_check": "Six measured peaks of crystalline β-Ga₂O₃, In₂O₃ and Mg(OH)₂ were compared with our nearest ones. On the scale that we had fixed beforehand, from the highest peaks of ZnO and MgO, r²SCAN's with a whole hole were 1.0 eV off on average, or 30% of the peaks' spacing, which misses our bar of 15%. That matched different peaks of MgO, so after seeing the spectra we set the scale here on ZnO alone. On it the miss is 0.5 eV (15%) with a whole hole in either functional, which is no fresh test. Half a hole does as well on the oxides, but gives no separate first peak in the hydroxide. The heights weren't checked, and we found no measured spectrum of a film like these or of a defect.", "series": "O K edges: added H atoms in amorphous In–Zn oxide (In:Zn = 1:3)", "cell": {"name": "cell 4, site 144", "atoms_with_no_defect": "In18 Zn54 O81", "side_Å": 12.36, "film's_density_g/cm³": 6.03}, "charge": "+1", "hydrogen_is": "a hydroxyl", "atoms_within_4_Å_of_the_defect_or_described_below,_by_their_numbers_in_this_cell,_xyz_in_Å": "H 153: 0.00 0.00 0.00; O 119: -0.23 0.50 -0.83; O 138: -0.44 -0.88 1.41; Zn 33: -2.01 1.35 -0.48; Zn 59: -1.03 -0.79 -2.12; Zn 57: -0.86 0.78 2.24; Zn 28: 1.40 -1.23 1.85; Zn 58: -1.69 -2.02 0.51; Zn 61: 1.20 1.27 -2.04; O 144: 1.93 -2.18 0.14; O 122: 0.11 2.53 1.84; O 97: -2.39 1.69 1.46; O 126: 2.32 0.39 2.35; O 146: 2.18 2.40 -0.77; O 98: -2.63 -1.69 -1.31; Zn 32: 0.73 -3.26 -0.85; O 116: -0.07 -2.40 -2.57; O 151: 2.06 -0.38 -2.90; O 143: -1.92 0.68 -2.98; Zn 25: 3.02 -1.44 -1.46; In 11: 2.23 2.53 1.62; O 88: -1.10 -3.69 -0.34; O 74: -1.86 3.24 -1.01", "O": "atom 119", "is": "a hydroxyl's O", "neighbours_(and_how_many_O_each_metal_has)": "Zn at 1.99 Å (4 O), Zn at 2.01 Å (4 O), Zn at 2.02 Å (4 O); H at 0.995 Å", "from_the_defect_Å": 1.0, "in_the_perfect_film": "Zn at 1.95 Å (4 O), Zn at 2.00 Å (4 O), Zn at 2.03 Å (4 O), Zn at 2.10 Å (4 O)", "moved_from_there_Å": 0.31, "initial-state_shift_in_r²SCAN_eV": 0.98, "of_which_the_change_from_the_perfect_film_eV": 0.79, "absorption_in_the_perfect_film": {"cross-section_in_Mb_at_every_0.5_eV_from_528_eV": {"r²SCAN, whole hole": "0.00 0.00 0.00 0.00 0.00 0.01 0.05 0.13 0.27 0.48 0.73 1.06 1.33 1.33 1.15 0.85 0.65 0.58 0.55 0.56 0.60 0.61 0.53 0.48 0.49 0.51 0.49 0.46 0.43 0.43 0.40 0.36 0.36 0.37 0.37 0.36 0.38 0.36 0.36 0.40 0.41", "r²SCAN, half a hole": "0.00 0.00 0.00 0.00 0.01 0.04 0.10 0.19 0.31 0.46 0.67 0.96 1.22 1.45 1.37 1.09 0.89 0.79 0.72 0.74 0.79 0.72 0.63 0.63 0.64 0.60 0.58 0.55 0.56 0.54 0.48 0.45 0.45 0.44 0.42 0.43 0.39 0.39 0.44 0.46 0.43", "LAK, whole hole": "0.00 0.00 0.00 0.00 0.00 0.02 0.06 0.14 0.28 0.50 0.76 1.12 1.35 1.28 1.07 0.78 0.61 0.54 0.52 0.53 0.57 0.58 0.52 0.47 0.48 0.49 0.47 0.43 0.41 0.41 0.38 0.34 0.34 0.37 0.36 0.35 0.37 0.36 0.36 0.40 0.41"}, "peaks_in_eV_(and_Mb)": {"r²SCAN, whole hole": "534.2 (1.35), 538.3 (0.62)", "r²SCAN, half a hole": "534.6 (1.47), 538.0 (0.79)", "LAK, whole hole": "534.1 (1.35), 538.3 (0.59)"}, "edge_eV": {"r²SCAN, whole hole": 531.95, "r²SCAN, half a hole": 531.77, "LAK, whole hole": 531.9}, "mean_energy_eV": {"r²SCAN, whole hole": 538.39, "r²SCAN, half a hole": 538.53, "LAK, whole hole": 538.34}}, "absorption_with_the_defect": {"cross-section_in_Mb_at_every_0.5_eV_from_528_eV": {"r²SCAN, whole hole": "0.00 0.00 0.00 0.00 0.00 0.00 0.00 0.00 0.01 0.02 0.06 0.15 0.28 0.43 0.64 0.97 1.24 1.31 1.16 0.95 0.89 0.93 0.92 0.98 0.95 0.81 0.74 0.74 0.68 0.60 0.54 0.47 0.40 0.37 0.34 0.33 0.36 0.37 0.35 0.35 0.34", "r²SCAN, half a hole": "0.00 0.00 0.00 0.00 0.00 0.00 0.00 0.01 0.02 0.05 0.10 0.17 0.25 0.34 0.51 0.72 1.00 1.19 1.13 0.95 0.89 0.88 0.84 0.92 0.96 0.91 0.94 1.05 1.09 1.01 0.87 0.72 0.61 0.51 0.46 0.46 0.46 0.42 0.41 0.40 0.39", "LAK, whole hole": "0.00 0.00 0.00 0.00 0.00 0.00 0.00 0.00 0.00 0.02 0.06 0.14 0.26 0.42 0.64 1.00 1.28 1.32 1.16 0.94 0.86 0.90 0.90 0.93 0.93 0.81 0.72 0.70 0.66 0.58 0.52 0.46 0.39 0.35 0.33 0.32 0.34 0.36 0.35 0.34 0.34"}, "peaks_in_eV_(and_Mb)": {"r²SCAN, whole hole": "536.4 (1.32), 539.7 (0.99)", "r²SCAN, half a hole": "536.6 (1.19), 539.9 (0.96), 541.9 (1.09)", "LAK, whole hole": "536.3 (1.33), 539.8 (0.95)"}, "edge_eV": {"r²SCAN, whole hole": 533.9, "r²SCAN, half a hole": 534.03, "LAK, whole hole": 533.96}, "mean_energy_eV": {"r²SCAN, whole hole": 539.64, "r²SCAN, half a hole": 540.26, "LAK, whole hole": 539.61}}, "change_from_the_perfect_film_eV": {"edge": {"r²SCAN, whole hole": 1.94, "r²SCAN, half a hole": 2.26, "LAK, whole hole": 2.06}, "mean energy": {"r²SCAN, whole hole": 1.25, "r²SCAN, half a hole": 1.73, "LAK, whole hole": 1.27}}, "run_times": ["r²SCAN ground state, with core levels and field gradients, in VASP, 2 runs (153 to 154 atoms): 417 to 526 s each on 16 vCPUs (AMD EPYC).", "r²SCAN single point with a core hole, and its absorption at that density, in VASP, 2 runs (153 to 154 atoms): 1,310 to 1,797 s each on 16 vCPUs (AMD EPYC, Intel Xeon).", "r²SCAN single point with half a core hole, and its absorption at that density, in VASP, 2 runs (153 to 154 atoms): 910 to 1,267 s each on 16 vCPUs (AMD EPYC, Intel Xeon).", "LAK single point with a core hole, and its absorption at that density, in VASP, 2 runs (153 to 154 atoms): 862 to 1,347 s each on 16 vCPUs (AMD EPYC, Intel Xeon).", "LAK ground state, with core levels and field gradients, in VASP, 2 runs (153 to 154 atoms): 448 to 669 s each on 16 vCPUs (AMD EPYC)."]}